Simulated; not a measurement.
{"material": "amorphous Ta₀.₆Y₀.₄O₂.₁ on GaN", "family": "amorphous insulators on GaN and silicon carbide", "design": {"channel": "GaN", "host": "Ta", "guest": "Y", "share": 0.4, "nitrogen": 0}, "what": "band alignment of amorphous Ta₀.₆Y₀.₄O₂.₁ on GaN(0001)", "method": "The line-up is the mean of 10 stacks in r²SCAN, and the insulator's edges are the median of 6 vibrating cells in dielectric-dependent PBE0. All were quenched with the learned potential PET-MAD. The channel's edges are HSE06's, with spin–orbit coupling. The code is our DFT code, but for the channel's lattice and spin–orbit shift and the permittivity, which are VASP's. The interfaces are abrupt, with no interlayer. A stack has a gap if r²SCAN gives it over 0.3 eV at its one k-point. The others are averaged in, and the barriers are unsound if they are the majority. The optical permittivity is from r²SCAN in VASP.", "check_against_measurements": {"summary": "Barriers for holes were compared with 18 photoemission values from three groups, mostly of simple oxides on GaN. A change of insulator within one group's values was 0.63 eV off, against 1.03 eV for predicting no change, but among the metal oxides alone it was hardly better than predicting no change. Barriers for electrons failed the same check (1.6 eV off, no better than no change), and oxynitrides, the interface's own dipole and the other properties are unchecked.", "properties": {"barrier for holes": {"bar": "missed, with an error in a change of 0.63 eV, where 0.5 was allowed and predicting no change gives 1.03", "least_change_taken_as_resolved": "0.65 eV"}}, "failed": {"barrier for electrons": "an error in a change of 1.63 eV, against a bar of 0.50 and 1.60 for predicting no change"}}, "known_limit": "Against 12 measured cases on GaN and SiC, ten of this method's conduction edges were within about 0.8 eV, as often high as low. MgO's was about 3 eV too low, and that of an oxide of Al and Ti 1.5 eV too high. So a change in the barrier for electrons between insulators was no better than predicting none.", "caveats": ["By our own rule, a cell is partly crystallised if its cations' strongest Bragg peak is over half a perfect crystal's. Glassy ones have 0.15 to 0.4 of it, and some lie between.", "The hybrid's gaps of these glasses can miss those of real films by about 2 eV either way. Silica's is 9.9 eV against a measured 8.9 (Afanas'ev and Stesmans, 2000), and MgO's barriers on GaN are 2.3 eV for holes and 0.1 for electrons, against a measured 1.2 and 2.8 (Supardan and colleagues, 2019)."], "against_photoemission": "This very pair wasn't compared. In the check's Ta₂O₅ on GaN, the insulator's conduction edge over the channel's valence edge is 0.78 eV above one group's measured value, and the barrier for holes is 0.44 eV above one group's measured value. This design may miss by another amount.", "percent_of_stacks_with_a_gap": 100.0, "channel_gap_ev": 3.154, "values": {"electron_barrier_ev": 1.414, "hole_barrier_ev": 1.19, "insulator_gap_ev": 5.758, "density_g_cm3": 6.643, "optical_permittivity": 3.876}, "standard_errors_of_sampling": {"electron_barrier_ev": 0.141, "hole_barrier_ev": 0.096, "insulator_gap_ev": 0.183, "density_g_cm3": 0.072, "optical_permittivity": 0.054}, "partly_crystallised_but_counted_with_the_rest": {"stacks": "0 of 10", "cells_of_the_glass": "0 of 6"}, "definitions": "The barrier for holes is the channel's valence edge less the insulator's, and that for electrons is the insulator's conduction edge less the channel's. By our own rule, the glass's valence edge passes over one filled level for every 20 anions, which in oxides usually puts it 0.2 to 0.7 eV under the highest, and with nitrogen can put it further. Its conduction edge passes over up to as many empty levels that are spread over fewer than ten atoms.", "run_times": ["r²SCAN and HSE06 on the channel's crystal in our DFT code (4 atoms): 11 s on 16 vCPUs (Intel Xeon).", "melt, quench and vibrations of the glass with PET-MAD, 6 runs (99 atoms): 1,060 to 2,200 s each on 4 vCPUs (AMD EPYC, Intel Xeon).", "r²SCAN relaxation of the glass in our DFT code, 6 runs (99 atoms): 220 to 513 s each on 16 vCPUs (AMD EPYC, Intel Xeon).", "levels of the glass in our DFT code, once with HSE06 and twice with dielectric-dependent PBE0, 6 runs (99 atoms): 176 to 459 s each on 16 vCPUs (AMD EPYC, Intel Xeon).", "melt and quench of the insulator on the channel with PET-MAD, 10 runs (276 atoms): 1,304 to 1,687 s each on 16 vCPUs (AMD EPYC).", "r²SCAN relaxation of the stack in our DFT code, 10 runs (366 atoms): 372 to 1,172 s each on 16 vCPUs (AMD EPYC, Intel Xeon)."]}